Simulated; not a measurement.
{"material": "Y3AlC", "space_group": "Pm-3m (221)", "method": "Plane-wave PAW DFT in our DFT code, on a perfect, fully ordered crystal, which may really be disordered, or stable only at another pressure or temperature. The main method, r²SCAN, relaxed it at 0 K within its space group, and searched its primitive cell for a lower electronic or magnetic state. Its Fermi surface is in r²SCAN, PBEsol, LAK (the meta-GGA of Lebeda, Aschebrock and Kümmel), HSE06 and r²SCAN with spin–orbit coupling, all from that structure and any moments, with no further search. Spin–orbit coupling is left out unless it's named. The interpolated bands were cut into sheets at a row of energies, for a thermal mean at 295 K, and Chambers's formula was summed over the electrons' semiclassical orbits on them, without magnetic breakdown. Except in any section on phonons, the scattering isn't calculated. Every state is assumed to have either the same mean free path λ or the same relaxation time, whose size then cancels from the weak-field Hall coefficient. The Hall tensors for assumed scattering in r²SCAN, PBEsol, LAK, HSE06 and r²SCAN with spin–orbit coupling, at 295 K, and any bands' parts of them, come instead from further runs, in which our own code summed the weak-field limit of Chambers's formula over the sheets' triangles, with no orbits. Those sheets were cut at the usual accuracy.", "definitions": "The Hall tensor R is that of E = (R B) × J, and is negative for electrons. Its mean is a third of its trace. The Hall density is 1/|eR|, from that mean, and counts the carriers only for a single round pocket. ρλ is the resistivity times an equal path, and its mean is that of the mean conductivity. The Hall mobility is the size of the mean R over the mean resistivity, so in an anisotropic metal it mixes directions. It's left out where the anisotropy is extreme, or puts it above the mobility for every choice of axes. The ballistic conductance is per area of the named plane. x lies along a, y in the plane of a and b, and z at right angles to both.", "tests": "Our tests, as shares of a Hall tensor's largest component (or of 0.5e-10 m³/C, if that is more), for assumed scattering: in the main method, finer meshes and sheets moved about 4,000 metals' tensors at 0 K by a median 0.3%, about one in 100 by over 10%, and the worst by 56%. Our own sum over the triangles stands in for the orbits where the usual sheets failed, where ρλ differs over tenfold between directions, or where the tensors at 0 and 295 K lie very far apart. In PBEsol, VASP with BoltzTraP2 repeated 131 cells of up to 8 atoms within a median 2.5% for equal paths and 5% for equal times, though a tenth were over about 20% off, and the worst 73%. The finer settings moved the mean transverse magnetoresistance at 100 T nm by a median 0.3% of itself and up to 20%, where it's over 0.001%. HSE06's k-mesh is twice as coarse as the others', and neither it nor the phonons' meshes were tested.", "lab_check": "Our Hall coefficients missed their lab check, which was fixed beforehand for equal paths. In 15 nonmagnetic compounds at room temperature, two of them silicides and none an aluminide, the main method's differed from the measured ones by a median 59%, with one sign wrong, and 5 of 14 elements' signs were wrong too. For equal times the compounds' differed by 57%, with no sign wrong. With the phonons' own scattering they differed by 39%, with no sign wrong, in the 14 that gave a value. Most of the measurements are of films or were read off figures, and three doubtful ones were left out. Other studies of three of our worst misses, which we looked for only afterwards, differ from those used by up to tenfold and lie nearer to ours, so these figures may overstate our errors up to twofold.", "series": ["Crystals in Pm-3m with 1 Al, 1 C and 3 X in the primitive cell: Hall coefficients", "Crystals in Pm-3m with 1 C, 3 Y and 1 X in the primitive cell: Hall coefficients"], "doubts": ["Some of these results are doubtful; see the notes after them."], "with_the_phonons'_scattering": "Its phonons weren't calculated, so its stability is unchecked too.", "Hall_coefficient_at_295_K_for_assumed_scattering_1e-10_m3_C": {"r²SCAN": {"equal_mean_free_paths": -139.0, "equal_relaxation_times": -270.0}, "PBEsol": {"equal_mean_free_paths": -86.2, "equal_relaxation_times": -315.0}, "LAK": {"equal_mean_free_paths": -141.0, "equal_relaxation_times": -189.0}, "HSE06": {"equal_mean_free_paths": -155.0, "equal_relaxation_times": -201.0}, "r²SCAN with spin–orbit coupling": {"equal_mean_free_paths": -140.0, "equal_relaxation_times": -271.0}}, "its_mean_for_equal_paths": {"sign": "All 5 methods with a value have it negative, though they share that assumption.", "range_across_methods_1e-10_m3_C": 68.8, "as_percent_of_their_mean_size": 52.0}, "from_that_mean": {"r²SCAN": {"sign": "as of electrons", "Hall_density_1e22_per_cm3": 0.0449, "Hall_density_per_atom": 0.0105, "Hall_mobility_for_each_nm_of_path_cm2_V_s": 6.35}, "PBEsol": {"sign": "as of electrons", "Hall_density_1e22_per_cm3": 0.0724, "Hall_density_per_atom": 0.0169, "Hall_mobility_for_each_nm_of_path_cm2_V_s": 4.08}, "LAK": {"sign": "as of electrons", "Hall_density_1e22_per_cm3": 0.0443, "Hall_density_per_atom": 0.0103, "Hall_mobility_for_each_nm_of_path_cm2_V_s": 7.01}, "HSE06": {"sign": "as of electrons", "Hall_density_1e22_per_cm3": 0.0403, "Hall_density_per_atom": 0.00941, "Hall_mobility_for_each_nm_of_path_cm2_V_s": 7.35}, "r²SCAN with spin–orbit coupling": {"sign": "as of electrons", "Hall_density_1e22_per_cm3": 0.0447, "Hall_density_per_atom": 0.0104, "Hall_mobility_for_each_nm_of_path_cm2_V_s": 6.36}}, "by_band_in_r²SCAN_for_equal_paths": {"about": "The bands near the Fermi level, upwards in energy, but for those with next to no part. Two that a screw axis sticks together on a face of the zone count as one.", "bands": [{"percent_of_the_conductivity": 0.1, "part_of_the_mean_Hall_coefficient_1e-10_m3_C": 0.589}, {"percent_of_the_conductivity": 40.3, "part_of_the_mean_Hall_coefficient_1e-10_m3_C": 86.2}, {"percent_of_the_conductivity": 59.0, "part_of_the_mean_Hall_coefficient_1e-10_m3_C": -224.0}, {"percent_of_the_conductivity": 0.6, "part_of_the_mean_Hall_coefficient_1e-10_m3_C": -2.04}]}, "magnetoresistance": {"about": "The rise of the resistivity in a field, in % and to no finer than 0.001, for equal paths. It depends only on the field times the path. A mean is over fields and currents along x, y and z. These values have no lab check.", "transverse_mean": {"r²SCAN": {"100 T nm": 6.7, "1000 T nm": 200.0}, "PBEsol": {"100 T nm": 6.5, "1000 T nm": 150.0}, "LAK": {"100 T nm": 6.1, "1000 T nm": 200.0}, "HSE06": {"100 T nm": 6.5, "1000 T nm": 220.0}, "r²SCAN with spin–orbit coupling": {"100 T nm": 6.7, "1000 T nm": 200.0}}, "longitudinal_mean": {"r²SCAN": {"100 T nm": 1.2, "1000 T nm": 9.9}, "PBEsol": {"100 T nm": 0.6, "1000 T nm": 3.7}, "LAK": {"100 T nm": 1.3, "1000 T nm": 11.0}, "HSE06": {"100 T nm": 1.4, "1000 T nm": 11.0}, "r²SCAN with spin–orbit coupling": {"100 T nm": 1.3, "1000 T nm": 10.0}}}, "Fermi_surface": {"r²SCAN": {"rho_lambda_1e-16_ohm_m2": 219.0, "mean_speed_1e5_m_s": 2.65, "ballistic_conductance_1e15_S_m2": {"(001)": 0.0361, "(110)": 0.0332, "(111)": 0.0335}}, "PBEsol": {"rho_lambda_1e-16_ohm_m2": 211.0, "mean_speed_1e5_m_s": 1.79, "ballistic_conductance_1e15_S_m2": {"(001)": 0.037, "(110)": 0.035, "(111)": 0.0346}}, "LAK": {"rho_lambda_1e-16_ohm_m2": 201.0, "mean_speed_1e5_m_s": 3.15, "ballistic_conductance_1e15_S_m2": {"(001)": 0.0395, "(110)": 0.036, "(111)": 0.0365}}, "HSE06": {"rho_lambda_1e-16_ohm_m2": 211.0, "mean_speed_1e5_m_s": 3.38, "ballistic_conductance_1e15_S_m2": {"(001)": 0.0377, "(110)": 0.0343, "(111)": 0.0348}}, "r²SCAN with spin–orbit coupling": {"rho_lambda_1e-16_ohm_m2": 219.0, "mean_speed_1e5_m_s": 2.64, "ballistic_conductance_1e15_S_m2": {"(001)": 0.036, "(110)": 0.0331, "(111)": 0.0335}}}, "at_0_K": {"Hall_coefficient_1e-10_m3_C": {"r²SCAN": {"equal_mean_free_paths": -235.0, "equal_relaxation_times": -411.0}, "PBEsol": {"equal_mean_free_paths": -71.5, "equal_relaxation_times": -2490.0}, "LAK": {"equal_mean_free_paths": -196.0, "equal_relaxation_times": -243.0}, "HSE06": {"equal_mean_free_paths": -213.0, "equal_relaxation_times": -256.0}, "r²SCAN with spin–orbit coupling": {"equal_mean_free_paths": -237.0, "equal_relaxation_times": -413.0}}, "largest_change_of_a_component_with_finer_meshes_and_sheets_in_r²SCAN": {"equal_mean_free_paths": {"1e-10_m3_C": 0.39, "percent_of_the_largest_component": 0.2}, "equal_relaxation_times": {"1e-10_m3_C": 1.6, "percent_of_the_largest_component": 0.4}}}, "copper_calculated_likewise": {"Hall_coefficient_at_295_K_1e-10_m3_C": {"with_the_phonons'_scattering": {"r²SCAN": -0.399, "PBEsol": -0.389, "RPBE": -0.477}, "equal_mean_free_paths": {"r²SCAN": -0.357, "PBEsol": -0.358, "LAK": -0.35, "HSE06": -0.375}, "equal_relaxation_times": {"r²SCAN": -0.452, "PBEsol": -0.453, "LAK": -0.444, "HSE06": -0.472}}, "transverse_magnetoresistance_at_100_T_nm_percent": {"r²SCAN": 0.027, "PBEsol": 0.027, "LAK": 0.027, "HSE06": 0.028}}, "structure_in_r²SCAN": {"conventional_cell": {"lengths_A": [4.8873, 4.8873, 4.8873], "angles_deg": [90.0, 90.0, 90.0]}, "primitive_vectors_A": [[4.8873, 0.0, 0.0], [0.0, 4.8873, 0.0], [0.0, 0.0, 4.8873]], "fractional_sites": [["Y", 0.0, 0.5, 0.5], ["Y", 0.5, 0.0, 0.5], ["Y", 0.5, 0.5, 0.0], ["Al", 0.0, 0.0, 0.0], ["C", 0.5, 0.5, 0.5]]}, "notes_on_the_results": {"doubts": ["In r²SCAN, PBEsol, LAK, HSE06 and r²SCAN with spin–orbit coupling its Fermi surface is small, so a slight shift of its bands or slight doping could change these values greatly."]}, "run_times": ["r²SCAN relaxation of the crystal, with a search for lower electronic states, in our DFT code (5 atoms): 65 s on 32 vCPUs (Intel Xeon).", "r²SCAN Fermi sheets at 295 K, with their orbits in a magnetic field, in our DFT code (5 atoms): 79 s on 16 vCPUs (Intel Xeon).", "r²SCAN Fermi sheets at 0 K, with their orbits in a magnetic field, in our DFT code, 2 runs (5 atoms): 5 to 8 s each on 16 vCPUs (AMD EPYC).", "PBEsol Fermi sheets at 295 K, with their orbits in a magnetic field, in our DFT code (5 atoms): 51 s on 16 vCPUs (Intel Xeon).", "PBEsol Fermi sheets at 0 K, with their orbits in a magnetic field, in our DFT code (5 atoms): 5 s on 16 vCPUs (AMD EPYC).", "LAK Fermi sheets at 295 K, with their orbits in a magnetic field, in our DFT code (5 atoms): 14 s on 16 vCPUs (AMD EPYC).", "LAK Fermi sheets at 0 K, with their orbits in a magnetic field, in our DFT code (5 atoms): 8 s on 16 vCPUs (Intel Xeon).", "HSE06 Fermi sheets at 295 K, with their orbits in a magnetic field, in our DFT code (5 atoms): 19 s on 16 vCPUs (AMD EPYC).", "HSE06 Fermi sheets at 0 K, with their orbits in a magnetic field, in our DFT code (5 atoms): 23 s on 16 vCPUs (Intel Xeon).", "r²SCAN with spin–orbit coupling Fermi sheets at 295 K, with their orbits in a magnetic field, in our DFT code (5 atoms): 40 s on 16 vCPUs (Intel Xeon).", "r²SCAN with spin–orbit coupling Fermi sheets at 0 K, with their orbits in a magnetic field, in our DFT code (5 atoms): 31 s on 16 vCPUs (Intel Xeon).", "r²SCAN Fermi sheets at 295 K, for the sum over their triangles, in our DFT code (5 atoms): 31 s on 16 vCPUs (AMD EPYC).", "PBEsol Fermi sheets at 295 K, for the sum over their triangles, in our DFT code (5 atoms): 95 s on 16 vCPUs (Intel Xeon).", "LAK Fermi sheets at 295 K, for the sum over their triangles, in our DFT code (5 atoms): 20 s on 16 vCPUs (AMD EPYC).", "HSE06 Fermi sheets at 295 K, for the sum over their triangles, in our DFT code (5 atoms): 100 s on 16 vCPUs (Intel Xeon).", "r²SCAN with spin–orbit coupling Fermi sheets at 295 K, for the sum over their triangles, in our DFT code (5 atoms): 72 s on 16 vCPUs (Intel Xeon)."]}